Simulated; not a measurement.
{"formula": "Ba5Re3O15Cl", "space_group": "P6_3cm", "property": "infrared spectrum", "method": {"name": "r²SCAN, from the harmonic vibrations at Γ and the Born charges", "program": "dft", "known_error": "In our tests of r²SCAN on 200 measured infrared and Raman lines of 41 crystals, half of the frequencies were within 1.6% and nine in ten within 7%, soft ones worst, but no intensity was compared with a measurement."}, "notes": ["By symmetry, the optical modes are 24E2, seen in Raman spectra alone; 13A1 + 23E1, seen in both Raman and infrared spectra; and 10A2 + 10B1 + 14B2, seen in neither.", "Only a few kinds of bond are examined in naming a mode's motion, so it may also stretch others.", "The lines are at their harmonic, transverse frequencies. Stability away from Γ wasn't calculated. Intensities are areas, averaged over directions and for a mole of the formula as it's written. A relative one has the largest as 100, and is null where symmetry forbids the line. Brackets give the direction of the field that is absorbed. Only the main shares of the kinetic energy are given.", "The values leave out spin–orbit coupling.", "The remaining notes are on the crystal's structure and ground state.", "The gap in r²SCAN is typically 20 to 30% too narrow, by our tests."], "values": {"infrared_active_lines": 36, "strongest_line_cm-1": 700, "its_intensity_km_per_mol": 5224, "total_intensity_km_per_mol": 14387, "highest_polar_longitudinal_frequency_cm-1": 942, "lines": [{"frequency_cm-1": 43, "symmetry": "E2", "relative_intensity": null, "raman_active": true, "kinetic_energy": "Ba 40%, Re 39%, O 21%"}, {"frequency_cm-1": 53, "symmetry": "E1 (⊥ c)", "relative_intensity": 0, "raman_active": true, "kinetic_energy": "Ba 44%, Re 28%, O 25%"}, {"frequency_cm-1": 58, "symmetry": "A1 (∥ c)", "relative_intensity": 0, "raman_active": true, "kinetic_energy": "Cl 77%"}, {"frequency_cm-1": 60, "symmetry": "B2", "relative_intensity": null, "raman_active": false, "kinetic_energy": "Re 45%, Ba 37%, O 17%", "motion": "shifts ReO₅ groups"}, {"frequency_cm-1": 63, "symmetry": "E1 (⊥ c)", "relative_intensity": 0, "raman_active": true, "kinetic_energy": "Ba 50%, Re 36%"}, {"frequency_cm-1": 66, "symmetry": "B1", "relative_intensity": null, "raman_active": false, "kinetic_energy": "Ba 78%, O 22%"}, {"frequency_cm-1": 67, "symmetry": "E2", "relative_intensity": null, "raman_active": true, "kinetic_energy": "Ba 74%, Re 18%"}, {"frequency_cm-1": 68, "symmetry": "E2", "relative_intensity": null, "raman_active": true, "kinetic_energy": "Ba 53%, Re 30%, O 17%"}, {"frequency_cm-1": 70, "symmetry": "A2", "relative_intensity": null, "raman_active": false, "kinetic_energy": "Ba 65%, Re 27%"}, {"frequency_cm-1": 72, "symmetry": "B2", "relative_intensity": null, "raman_active": false, "kinetic_energy": "Ba 68%, O 16%, Re 15%"}, {"frequency_cm-1": 73, "symmetry": "A2", "relative_intensity": null, "raman_active": false, "kinetic_energy": "Ba 46%, Re 35%, O 19%"}, {"frequency_cm-1": 73, "symmetry": "A1 (∥ c)", "relative_intensity": 0, "raman_active": true, "kinetic_energy": "Ba 44%, Re 27%, O 17%"}, {"frequency_cm-1": 73, "symmetry": "E1 (⊥ c)", "relative_intensity": 0, "raman_active": true, "kinetic_energy": "Ba 75%, Re 16%"}, {"frequency_cm-1": 76, "symmetry": "B1", "relative_intensity": null, "raman_active": false, "kinetic_energy": "Ba 95%"}, {"frequency_cm-1": 82, "symmetry": "E2", "relative_intensity": null, "raman_active": true, "kinetic_energy": "Ba 61%, O 15%"}, {"frequency_cm-1": 88, "symmetry": "E2", "relative_intensity": null, "raman_active": true, "kinetic_energy": "Ba 61%, Re 19%, O 17%"}, {"frequency_cm-1": 88, "symmetry": "A1 (∥ c)", "relative_intensity": 3, "raman_active": true, "kinetic_energy": "Ba 56%, Re 24%, O 17%"}, {"frequency_cm-1": 91, "symmetry": "E1 (⊥ c)", "relative_intensity": 4, "raman_active": true, "kinetic_energy": "Ba 79%"}, {"frequency_cm-1": 96, "symmetry": "B2", "relative_intensity": null, "raman_active": false, "kinetic_energy": "Re 50%, Ba 34%, O 16%", "motion": "shifts ReO₅ groups"}, {"frequency_cm-1": 98, "symmetry": "E2", "relative_intensity": null, "raman_active": true, "kinetic_energy": "Re 43%, Ba 37%, O 19%", "motion": "shifts ReO₅ groups"}, {"frequency_cm-1": 105, "symmetry": "E1 (⊥ c)", "relative_intensity": 8, "raman_active": true, "kinetic_energy": "Ba 60%, Cl 22%"}, {"frequency_cm-1": 109, "symmetry": "A1 (∥ c)", "relative_intensity": 2, "raman_active": true, "kinetic_energy": "Ba 64%, Re 25%"}, {"frequency_cm-1": 109, "symmetry": "E2", "relative_intensity": null, "raman_active": true, "kinetic_energy": "Cl 78%"}, {"frequency_cm-1": 113, "symmetry": "E1 (⊥ c)", "relative_intensity": 0, "raman_active": true, "kinetic_energy": "Ba 38%, Cl 24%, O 19%"}, {"frequency_cm-1": 115, "symmetry": "A1 (∥ c)", "relative_intensity": 3, "raman_active": true, "kinetic_energy": "Ba 79%"}, {"frequency_cm-1": 117, "symmetry": "B2", "relative_intensity": null, "raman_active": false, "kinetic_energy": "Ba 55%, Re 24%, O 18%"}, {"frequency_cm-1": 118, "symmetry": "B1", "relative_intensity": null, "raman_active": false, "kinetic_energy": "Re 68%, O 26%", "motion": "shifts ReO₅ groups"}, {"frequency_cm-1": 118, "symmetry": "E2", "relative_intensity": null, "raman_active": true, "kinetic_energy": "Ba 55%, Re 30%"}, {"frequency_cm-1": 122, "symmetry": "E1 (⊥ c)", "relative_intensity": 2, "raman_active": true, "kinetic_energy": "Ba 51%, O 23%, Re 16%"}, {"frequency_cm-1": 126, "symmetry": "E1 (⊥ c)", "relative_intensity": 2, "raman_active": true, "kinetic_energy": "Ba 33%, Cl 32%, Re 19%"}, {"frequency_cm-1": 127, "symmetry": "B2", "relative_intensity": null, "raman_active": false, "kinetic_energy": "Cl 88%"}, {"frequency_cm-1": 128, "symmetry": "E2", "relative_intensity": null, "raman_active": true, "kinetic_energy": "Ba 61%, O 30%"}, {"frequency_cm-1": 138, "symmetry": "A2", "relative_intensity": null, "raman_active": false, "kinetic_energy": "Ba 61%, O 33%"}, {"frequency_cm-1": 139, "symmetry": "E1 (⊥ c)", "relative_intensity": 0, "raman_active": true, "kinetic_energy": "O 67%, Re 22%", "motion": "turns ReO₅ groups"}, {"frequency_cm-1": 142, "symmetry": "B2", "relative_intensity": null, "raman_active": false, "kinetic_energy": "Ba 54%, O 31%"}, {"frequency_cm-1": 146, "symmetry": "B1", "relative_intensity": null, "raman_active": false, "kinetic_energy": "O 82%", "motion": "turns ReO₅ groups"}, {"frequency_cm-1": 151, "symmetry": "B2", "relative_intensity": null, "raman_active": false, "kinetic_energy": "Ba 48%, O 47%"}, {"frequency_cm-1": 153, "symmetry": "E2", "relative_intensity": null, "raman_active": true, "kinetic_energy": "O 63%, Ba 36%"}, {"frequency_cm-1": 159, "symmetry": "A2", "relative_intensity": null, "raman_active": false, "kinetic_energy": "O 77%, Ba 20%", "motion": "bends ReO₅ groups"}, {"frequency_cm-1": 169, "symmetry": "E1 (⊥ c)", "relative_intensity": 3, "raman_active": true, "kinetic_energy": "O 82%"}, {"frequency_cm-1": 170, "symmetry": "E1 (⊥ c)", "relative_intensity": 2, "raman_active": true, "kinetic_energy": "O 95%", "motion": "turns ReO₅ groups"}, {"frequency_cm-1": 173, "symmetry": "E2", "relative_intensity": null, "raman_active": true, "kinetic_energy": "O 93%", "motion": "turns ReO₅ groups"}, {"frequency_cm-1": 183, "symmetry": "E2", "relative_intensity": null, "raman_active": true, "kinetic_energy": "O 81%", "motion": "turns ReO₅ groups"}, {"frequency_cm-1": 184, "symmetry": "A2", "relative_intensity": null, "raman_active": false, "kinetic_energy": "O 97%", "motion": "turns ReO₅ groups"}, {"frequency_cm-1": 188, "symmetry": "A1 (∥ c)", "relative_intensity": 0, "raman_active": true, "kinetic_energy": "O 83%", "motion": "turns ReO₅ groups"}, {"frequency_cm-1": 196, "symmetry": "B1", "relative_intensity": null, "raman_active": false, "kinetic_energy": "O 96%", "motion": "bends ReO₅ groups"}, {"frequency_cm-1": 209, "symmetry": "E2", "relative_intensity": null, "raman_active": true, "kinetic_energy": "O 97%", "motion": "turns ReO₅ groups"}, {"frequency_cm-1": 211, "symmetry": "B1", "relative_intensity": null, "raman_active": false, "kinetic_energy": "O 95%", "motion": "turns ReO₅ groups"}, {"frequency_cm-1": 211, "symmetry": "A2", "relative_intensity": null, "raman_active": false, "kinetic_energy": "O 94%", "motion": "turns ReO₅ groups"}, {"frequency_cm-1": 215, "symmetry": "E1 (⊥ c)", "relative_intensity": 1, "raman_active": true, "kinetic_energy": "O 97%", "motion": "turns ReO₅ groups"}, {"frequency_cm-1": 338, "symmetry": "E2", "relative_intensity": null, "raman_active": true, "kinetic_energy": "O 96%", "motion": "bends ReO₅ groups"}, {"frequency_cm-1": 341, "symmetry": "E1 (⊥ c)", "relative_intensity": 1, "raman_active": true, "kinetic_energy": "O 96%", "motion": "bends ReO₅ groups"}, {"frequency_cm-1": 342, "symmetry": "A1 (∥ c)", "relative_intensity": 2, "raman_active": true, "kinetic_energy": "O 94%", "motion": "bends ReO₅ groups"}, {"frequency_cm-1": 344, "symmetry": "B1", "relative_intensity": null, "raman_active": false, "kinetic_energy": "O 95%", "motion": "bends ReO₅ groups"}, {"frequency_cm-1": 346, "symmetry": "E1 (⊥ c)", "relative_intensity": 0, "raman_active": true, "kinetic_energy": "O 93%", "motion": "bends ReO₅ groups"}, {"frequency_cm-1": 353, "symmetry": "A2", "relative_intensity": null, "raman_active": false, "kinetic_energy": "O 89%", "motion": "bends ReO₅ groups"}, {"frequency_cm-1": 355, "symmetry": "E2", "relative_intensity": null, "raman_active": true, "kinetic_energy": "O 97%", "motion": "bends ReO₅ groups"}, {"frequency_cm-1": 357, "symmetry": "B2", "relative_intensity": null, "raman_active": false, "kinetic_energy": "O 91%", "motion": "bends ReO₅ groups"}, {"frequency_cm-1": 359, "symmetry": "A1 (∥ c)", "relative_intensity": 11, "raman_active": true, "kinetic_energy": "O 90%", "motion": "bends ReO₅ groups"}, {"frequency_cm-1": 364, "symmetry": "E2", "relative_intensity": null, "raman_active": true, "kinetic_energy": "O 89%", "motion": "bends ReO₅ groups"}, {"frequency_cm-1": 376, "symmetry": "E1 (⊥ c)", "relative_intensity": 48, "raman_active": true, "kinetic_energy": "O 85%, Re 15%", "motion": "bends ReO₅ groups"}, {"frequency_cm-1": 382, "symmetry": "E2", "relative_intensity": null, "raman_active": true, "kinetic_energy": "O 85%, Re 15%", "motion": "bends ReO₅ groups"}, {"frequency_cm-1": 387, "symmetry": "B2", "relative_intensity": null, "raman_active": false, "kinetic_energy": "O 86%", "motion": "bends ReO₅ groups"}, {"frequency_cm-1": 388, "symmetry": "E1 (⊥ c)", "relative_intensity": 2, "raman_active": true, "kinetic_energy": "O 88%", "motion": "bends ReO₅ groups"}, {"frequency_cm-1": 394, "symmetry": "A1 (∥ c)", "relative_intensity": 6, "raman_active": true, "kinetic_energy": "O 84%, Re 15%", "motion": "bends ReO₅ groups"}, {"frequency_cm-1": 398, "symmetry": "E2", "relative_intensity": null, "raman_active": true, "kinetic_energy": "O 85%", "motion": "bends ReO₅ groups"}, {"frequency_cm-1": 416, "symmetry": "A2", "relative_intensity": null, "raman_active": false, "kinetic_energy": "O 93%", "motion": "bends ReO₅ groups"}, {"frequency_cm-1": 423, "symmetry": "E1 (⊥ c)", "relative_intensity": 5, "raman_active": true, "kinetic_energy": "O 91%", "motion": "bends ReO₅ groups"}, {"frequency_cm-1": 426, "symmetry": "B2", "relative_intensity": null, "raman_active": false, "kinetic_energy": "O 93%", "motion": "bends ReO₅ groups"}, {"frequency_cm-1": 434, "symmetry": "B1", "relative_intensity": null, "raman_active": false, "kinetic_energy": "O 94%", "motion": "bends ReO₅ groups"}, {"frequency_cm-1": 537, "symmetry": "E1 (⊥ c)", "relative_intensity": 0, "raman_active": true, "kinetic_energy": "O 100%", "motion": "bends ReO₅ groups"}, {"frequency_cm-1": 542, "symmetry": "B2", "relative_intensity": null, "raman_active": false, "kinetic_energy": "O 100%", "motion": "bends ReO₅ groups"}, {"frequency_cm-1": 543, "symmetry": "E2", "relative_intensity": null, "raman_active": true, "kinetic_energy": "O 100%", "motion": "bends ReO₅ groups"}, {"frequency_cm-1": 548, "symmetry": "A1 (∥ c)", "relative_intensity": 0, "raman_active": true, "kinetic_energy": "O 100%", "motion": "bends ReO₅ groups"}, {"frequency_cm-1": 647, "symmetry": "E1 (⊥ c)", "relative_intensity": 7, "raman_active": true, "kinetic_energy": "O 99%", "motion": "stretches Re–O antisymmetrically"}, {"frequency_cm-1": 652, "symmetry": "B1", "relative_intensity": null, "raman_active": false, "kinetic_energy": "O 100%", "motion": "stretches Re–O antisymmetrically"}, {"frequency_cm-1": 657, "symmetry": "E2", "relative_intensity": null, "raman_active": true, "kinetic_energy": "O 96%", "motion": "stretches Re–O antisymmetrically"}, {"frequency_cm-1": 660, "symmetry": "A2", "relative_intensity": null, "raman_active": false, "kinetic_energy": "O 99%", "motion": "stretches Re–O antisymmetrically"}, {"frequency_cm-1": 690, "symmetry": "E2", "relative_intensity": null, "raman_active": true, "kinetic_energy": "O 93%", "motion": "stretches Re–O antisymmetrically"}, {"frequency_cm-1": 698, "symmetry": "A1 (∥ c)", "relative_intensity": 29, "raman_active": true, "kinetic_energy": "O 91%", "motion": "stretches Re–O antisymmetrically"}, {"frequency_cm-1": 700, "symmetry": "E1 (⊥ c)", "relative_intensity": 100, "raman_active": true, "kinetic_energy": "O 92%", "motion": "stretches Re–O antisymmetrically"}, {"frequency_cm-1": 705, "symmetry": "E2", "relative_intensity": null, "raman_active": true, "kinetic_energy": "O 92%", "motion": "stretches Re–O antisymmetrically"}, {"frequency_cm-1": 710, "symmetry": "A2", "relative_intensity": null, "raman_active": false, "kinetic_energy": "O 92%", "motion": "stretches Re–O antisymmetrically"}, {"frequency_cm-1": 712, "symmetry": "B2", "relative_intensity": null, "raman_active": false, "kinetic_energy": "O 90%", "motion": "stretches Re–O antisymmetrically"}, {"frequency_cm-1": 742, "symmetry": "E1 (⊥ c)", "relative_intensity": 4, "raman_active": true, "kinetic_energy": "O 90%", "motion": "stretches Re–O antisymmetrically"}, {"frequency_cm-1": 778, "symmetry": "B1", "relative_intensity": null, "raman_active": false, "kinetic_energy": "O 89%", "motion": "stretches Re–O antisymmetrically"}, {"frequency_cm-1": 826, "symmetry": "A1 (∥ c)", "relative_intensity": 11, "raman_active": true, "kinetic_energy": "O 93%", "motion": "stretches Re–O"}, {"frequency_cm-1": 828, "symmetry": "E1 (⊥ c)", "relative_intensity": 4, "raman_active": true, "kinetic_energy": "O 93%", "motion": "stretches Re–O"}, {"frequency_cm-1": 836, "symmetry": "E2", "relative_intensity": null, "raman_active": true, "kinetic_energy": "O 94%", "motion": "stretches Re–O"}, {"frequency_cm-1": 840, "symmetry": "B2", "relative_intensity": null, "raman_active": false, "kinetic_energy": "O 94%", "motion": "stretches Re–O"}, {"frequency_cm-1": 930, "symmetry": "E2", "relative_intensity": null, "raman_active": true, "kinetic_energy": "O 95%", "motion": "stretches Re–O"}, {"frequency_cm-1": 931, "symmetry": "E1 (⊥ c)", "relative_intensity": 5, "raman_active": true, "kinetic_energy": "O 95%", "motion": "stretches Re–O"}, {"frequency_cm-1": 932, "symmetry": "A1 (∥ c)", "relative_intensity": 7, "raman_active": true, "kinetic_energy": "O 96%", "motion": "stretches Re–O"}, {"frequency_cm-1": 932, "symmetry": "B2", "relative_intensity": null, "raman_active": false, "kinetic_energy": "O 95%", "motion": "stretches Re–O"}]}, "structure": {"cell": {"a": 10.963, "c": 7.811}, "sites": [["Ba", "4b", "1/3", "2/3", 0], ["Ba", "6c", 0.2632, 0, 0.2396], ["Re", "6c", 0.3916, 0, 0.7946], ["O", "6c", 0.2965, 0, 0.6165], ["O", "12d", 0.1304, 0.5527, 0.2551], ["O", "12d", 0.1316, 0.3897, 0.9353], ["Cl", "2a", 0, 0, 0.4565]], "relaxed_in": "r²SCAN", "starting_structure": "a calculated one from the Materials Project"}, "ground_state": {"method": "r²SCAN", "program": "dft", "energy_above_hull_meV_per_atom": 0, "magnetic_order": "none"}, "notes_on_the_results": {"notes": ["The Born charges, as means over directions and each element's atoms, are 2.85 for Ba, 4.89 for Re, −1.84 for O and −1.39 for Cl. A line's dipole needn't follow from the mean Born charges, since their principal values run from 2.95 to 6.18 for Re and from −3.40 to −0.65 for O."]}, "run_times": {"this_property": ["r²SCAN DFPT Γ-point phonons, permittivity and Born charges with their ground state (48 atoms, 3×3×3 k-mesh, further k-points of its own for the field's response): 11 s on one H100 GPU."]}}